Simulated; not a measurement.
{"film": "amorphous In–Ga–Zn oxide (In:Ga:Zn = 4:1:1)", "defect": "two H in an oxygen vacancy", "method": "Plane-wave PAW DFT in VASP 6.6.1, with the potentials In_d, Ga_d_GW, Zn, O and H, at 450 eV, in a periodic amorphous cell of about 72 metal atoms, made self-consistent at the one k-point (¼, ¼, ¼). Each run begins with a rough one in PBEsol, which in a charged cell gives a BRMIX warning, as it starts from neutral atoms. Every run is a single point at a structure that r²SCAN relaxed in our DFT code, in a cell that a learned potential had quenched. A defect's structure is a minimum from a search about one site. It needn't be the lowest there, nor its charge the stable one. The cell has one defect for about 100 O, and a uniform background cancels any charge. Its O are matched to the perfect film's by the least movement, which also names any vacant site, and a distance from the defect is from the nearest of that site and its H. r²SCAN and LAK are meta-GGAs, and HSE06 is a screened hybrid. A quadrupole coupling, as NMR sees it, is C_Q = eQV_zz/h, where V_zz is the largest principal value in size of the electric field gradient at the nucleus, with the atoms at rest and no spin. η is that tensor's asymmetry, from 0 to 1, and near 1 the sign of C_Q means little. Q is 2.85783 for ²H, −25.58 for ¹⁷O, 772 for ¹¹⁵In, 107 for ⁷¹Ga and 122 for ⁶⁷Zn, in mb (Pyykkö, Mol. Phys. 116, 1328, 2018), the last good to 8%. The cores are frozen, so their polarisation is left out. The atoms described are any H, any hydroxyl's O, the nearest metal to any H on metal and, where electrons are trapped, the nearby metal or pair of metals whose spheres gain most s electrons in r²SCAN. Beside an H, those must also match the metals that hold the electrons in our DFT code. If that leaves no O or no metal, the most changed one is added, which is that within 4 Å whose 1s level the defect moves most, up or down. In, Ga and Zn count as bonded to O within 2.65, 2.35 and 2.5 Å, and to H within 2.45, 2.2 and 2.25, and H to O within 1.3.", "film's_making": "The film is modelled by 7 cubic, periodic and stoichiometric cells of 174 atoms, with no surface and no hydrogen of their own. A learned potential cooled each from a melt, at 10 K/ps from 1,900 to 700 K, at no pressure. 1 more of this film's cells was dropped for beginning to crystallise. r²SCAN relaxed the cells to zero pressure, though a cube keeps a shear stress of about 1 GPa, and aged them: it put a vacancy (neutral, and +2) or a proton at each O, or a hydride beside each metal atom, relaxed, undid that and relaxed again, and kept any form that was over 0.04 eV lower with no O–O or metal–metal bond. A wider search can still find lower ones. A sputtered or ALD film isn't made so, and its structure may differ.", "known_errors": "Against PySCF's r²SCAN with all electrons in 11 small molecules, the gradients at In, Ga and Zn were on average 10 to 12% too small with the usual potentials, and 2 to 4% with semicore ones, which free the next s and p shells. With either they were about 4% too small at O, and 3% too large at H. In four cells of amorphous InGaZnO₄, semicore potentials raised In's by 10%, Ga's by 9% and Zn's by 4%. No value here is corrected for that. In five defects' cells with the usual potentials, a cutoff of 600 eV or four k-points moved an element's in r²SCAN by under 1% on average. No larger cell was tried, and no second code has repeated a film.", "lab_check": "Against seven measured couplings of Zn, Ga and O in crystalline oxides and hydroxides, r²SCAN's median miss was 20%, which misses our bar of 15%, LAK's 20% and HSE06's 18%. r²SCAN's were 20 to 26% too small at three Ga, 43% at the one Zn, and up to 17% too large at three O. With semicore potentials, which we tried afterwards, its median miss was 18%. We found none at In or H, or in a film.", "series": "Quadrupole couplings: pairs of H in oxygen vacancies in amorphous In–Ga–Zn oxide (In:Ga:Zn = 4:1:1)", "cell": {"name": "cell 6, site 86", "atoms_with_no_defect": "In48 Ga12 Zn12 O102", "side_Å": 13.17, "film's_density_g/cm³": 6.37}, "charge": "+2", "hydrogen_is": "one H on metal and a hydroxyl", "metals_about_the_vacant_site_in_the_perfect_film": "In3Zn", "atoms_within_4_Å_of_the_defect_or_described_below,_by_their_numbers_in_this_cell,_xyz_in_Å": "the vacant site: 0.26 -0.30 -0.21; H 173: 0.00 0.00 0.00; H 174: -0.96 -3.57 0.65; O 151: -0.27 -3.78 0.01; In 46: 0.41 1.30 1.39; In 13: -0.32 1.16 -1.67; Zn 62: -0.53 -2.12 -1.39; Zn 70: -0.85 -5.60 -0.74; O 101: -2.21 -1.42 1.42; In 39: 2.60 -0.95 -1.15; O 165: -2.17 -5.97 0.79; In 45: 1.56 -4.22 1.43; O 161: 1.74 0.82 -2.25; O 73: 0.63 2.69 -0.23; Ga 56: -3.35 -2.20 0.20; O 128: -2.41 -2.27 -1.40; O 164: 2.97 0.13 0.57; O 162: 1.16 -2.17 -2.18; O 124: -2.44 0.98 -1.20; O 159: -0.78 -0.49 -2.90; O 88: 0.27 -5.34 2.71; O 114: 1.34 -0.03 2.70; Zn 60: -3.47 -4.77 1.82; O 144: -1.65 1.91 1.79; In 43: -3.03 0.58 0.92; Ga 53: 2.56 -1.22 1.94; O 98: -4.22 -3.77 0.29; O 110: 2.67 -2.50 0.53; Ga 55: -1.06 -6.53 2.24; O 146: 1.60 -2.67 3.02; O 94: -3.40 -3.55 3.45; O 172: -2.49 -5.74 -1.95; O 126: 2.32 -5.21 -0.28; Zn 66: 0.71 -1.06 -3.93; In 26: 2.33 2.73 -1.54; In 19: -2.76 -1.56 3.49", "nuclei": [{"nucleus": "²H of atom 173", "is": "an H on metal", "neighbours_(and_how_many_O_each_metal_has)": "In at 1.95 Å (4 O), In at 2.06 Å (5 O); nearest O at 2.77 and 2.89 Å", "C_Q_MHz": {"r²SCAN": 0.026, "LAK": 0.027, "HSE06": 0.027}, "η": {"r²SCAN": 0.93, "LAK": 0.91, "HSE06": 0.92}}, {"nucleus": "²H of atom 174", "is": "a hydroxyl's H", "neighbours_(and_how_many_O_each_metal_has)": "nearest O at 0.969 and 2.60 Å; its O has Zn at 2.06 Å (4 O), Zn at 2.18 Å (4 O), In at 2.35 Å (6 O)", "C_Q_MHz": {"r²SCAN": 0.3, "LAK": 0.301, "HSE06": 0.302}, "η": {"r²SCAN": 0.02, "LAK": 0.02, "HSE06": 0.02}}, {"nucleus": "¹⁷O of atom 151", "is": "a hydroxyl's O", "neighbours_(and_how_many_O_each_metal_has)": "Zn at 2.06 Å (4 O), Zn at 2.18 Å (4 O), In at 2.35 Å (6 O); H at 0.969 Å", "from_the_defect_Å": 0.97, "in_the_perfect_film": "Zn at 1.91 Å (4 O), Zn at 1.91 Å (4 O), In at 2.12 Å (6 O)", "moved_from_there_Å": 0.18, "in_the_perfect_film_in_r²SCAN": {"C_Q_MHz": 5.21, "η": 0.16}, "C_Q_MHz": {"r²SCAN": -6.09, "LAK": -6.41, "HSE06": -6.11}, "η": {"r²SCAN": 0.04, "LAK": 0.06, "HSE06": 0.02}}, {"nucleus": "¹¹⁵In of atom 46", "is": "the nearest metal to an H on metal", "neighbours": "O at 2.09, 2.13, 2.14 and 2.19 Å; H at 1.95 Å; nearest metal In at 3.15 Å", "from_the_defect_Å": 1.95, "in_the_perfect_film": "O at 2.10, 2.15, 2.16, 2.18 and 2.22 Å; nearest metal In at 3.18 Å", "moved_from_there_Å": 0.14, "in_the_perfect_film_in_r²SCAN": {"C_Q_MHz": 305, "η": 0.33}, "C_Q_MHz": {"r²SCAN": 285, "LAK": 281, "HSE06": 299}, "η": {"r²SCAN": 0.42, "LAK": 0.42, "HSE06": 0.44}}], "other_atoms_within_4_Å": {"columns": "the atom (and its neighbours), its distance from the defect in Å, C_Q in MHz in the perfect film in r²SCAN, the same here in r²SCAN, LAK and HSE06, and η here in r²SCAN", "rows": ["In 13 (5 O and 1 H, was 6 O) 2.06 95 140 136 147 0.26", "Zn 62 (4 O) 2.31 -18.7 46.9 47.6 47.1 0.85", "Zn 70 (4 O) 2.46 23.8 -19.2 19.5 -20.0 1.00", "O 101 (In2Ga) 2.60 3.77 3.41 3.19 3.50 0.48", "In 39 (6 O, was 7 O) 2.60 -233 -228 -228 -240 0.80", "O 165 (InGaZn2) 2.69 -3.22 2.73 2.58 2.82 0.91", "In 45 (6 O) 2.71 145 -146 -144 -154 0.62", "O 161 (In4) 2.75 2.22 2.43 2.20 2.62 0.71", "O 73 (In3Zn) 2.77 2.87 2.30 2.10 2.42 0.58", "Ga 56 (4 O) 2.79 21.9 -20.0 -20.0 -21.0 0.87", "O 128 (InGaZn) 2.83 4.26 4.80 4.51 4.97 0.47", "O 164 (In2Ga) 2.85 3.17 3.06 2.78 3.29 0.51", "O 162 (InGaZn2) 2.86 -3.13 4.00 3.89 4.07 0.64", "O 124 (In4) 2.89 -1.71 -1.61 -1.51 -1.72 0.70", "O 159 (In2Zn2, was In2Zn) 2.90 5.47 2.22 -2.10 2.37 0.98", "O 88 (In2Ga) 2.98 5.91 5.95 5.51 6.23 0.15", "O 114 (In2Ga) 3.02 4.44 4.79 4.56 4.93 0.30", "Zn 60 (5 O, was 4 O) 3.02 16.5 14.1 14.4 14.2 0.49", "O 144 (In3Ga) 3.10 3.44 2.96 2.72 3.18 0.27", "In 43 (6 O) 3.22 259 -242 -239 -253 0.95", "Ga 53 (5 O) 3.28 -17.7 -16.2 -16.4 -16.7 0.94", "O 98 (InGaZn) 3.29 5.77 5.89 5.48 6.13 0.34", "O 110 (In3Ga) 3.34 -2.33 2.27 2.07 2.47 0.72", "Ga 55 (4 O) 3.36 17.9 17.4 17.3 18.0 0.91", "O 146 (In2Ga2) 3.60 -3.58 -3.79 -3.56 -3.94 0.73", "O 94 (In3Zn) 3.71 2.36 2.31 -2.06 2.48 0.96", "O 172 (In2GaZn) 3.72 2.46 1.92 1.75 2.10 0.47", "O 126 (In3) 3.78 5.65 5.85 5.33 6.21 0.28", "Zn 66 (4 O) 3.82 -28.4 -28.7 -29.0 -30.2 0.69", "In 26 (5 O) 3.90 -164 -180 -178 -189 0.84", "In 19 (5 O) 3.92 83 -106 -106 -111 0.55"]}, "run_times": ["r²SCAN ground state, with core levels and field gradients, in VASP, 2 runs (174 to 175 atoms): 809 to 996 s each on 16 vCPUs (AMD EPYC).", "LAK ground state, with core levels and field gradients, in VASP (175 atoms): 723 s on 16 vCPUs (AMD EPYC).", "HSE06 ground state, with core levels and field gradients, in VASP (175 atoms): 3,623 s on 16 vCPUs (AMD EPYC)."]}